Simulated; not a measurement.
{"formula": "GeSbP", "space_group": "Pm", "property": "effective masses", "method": {"name": "r²SCAN+rVV10 without spin–orbit coupling or phonons, as the bare bands' conductivity masses, averaged over each edge's carriers at 300 K", "program": "The DFT code and BoltzTraP2 26.3.1"}, "notes": ["A carrier's mass is the harmonic mean over directions.", "The distance to the next band is the least at one k-point, among the states within 0.1 eV of the edge.", "Spin–orbit coupling on its heavy atoms can change the masses markedly.", "Coordinates of k are in the reciprocal axes of the conventional cell."], "caution": "Some of these results are doubtful; see the notes after them.", "values": {"electron_mass_mₑ": 0.36, "electron_masses_by_direction_mₑ": {"along b": 0.22, "at 3° from c": 0.28, "at 3° from the normal to the bc plane": 2.6}, "electron_density_of_states_mass_mₑ": 0.84, "effective_density_of_conduction_states_at_300_K_per_cm3": 1.9e+19, "conduction_bottom_at": "near k = (0.12, 0, −0.01)", "distance_to_the_next_conduction_band_eV": 0.44, "hole_mass_mₑ": 0.4, "hole_masses_by_direction_mₑ": {"at 10° from c": 0.19, "along b": 0.84, "at 10° from the normal to the bc plane": 1.1}, "hole_density_of_states_mass_mₑ": 1.3, "effective_density_of_valence_states_at_300_K_per_cm3": 3.8e+19, "valence_top_at": "near k = (0.19, 0.03, 0.1)", "distance_to_the_next_valence_band_eV": 0.2}, "structure": {"cell": {"a": 5.907, "b": 3.759, "c": 7.012, "beta": 101.31}, "sites": [["Ge", "1a", 0, 0, 0], ["Ge", "1b", 0.4553, 0.5, 0.8095], ["Sb", "1a", 0.1297, 0, 0.3887], ["Sb", "1b", 0.4925, 0.5, 0.4339], ["P", "1a", 0.5991, 0, 0.0004], ["P", "1b", 0.0549, 0.5, 0.8091]], "relaxed_in": "r²SCAN+rVV10", "starting_structure": "a calculated one from the Alexandria database"}, "ground_state": {"method": "r²SCAN+rVV10", "program": "dft", "energy_above_hull_meV_per_atom": 82, "magnetic_order": "none"}, "notes_on_the_results": {"notes": ["HSE06 puts the conduction bottom at Γ, so the electrons' masses may differ from these.", "The gap of these bands, 0.28 eV, is well under HSE06's with spin–orbit coupling, 0.47, so a light band's mass is probably too light.", "The remaining notes are on the crystal's structure and ground state.", "In r²SCAN+rVV10, a gap as narrow as this crystal's is often half the real one, or less."], "on_the_method": {"known_error": "These bands' gap is far from HSE06's, which our tests don't cover, and a light band's mass can then be off by a factor of two or more."}}, "run_times": {"this_property": ["r²SCAN+rVV10 single point with band energies, 2 runs (6 atoms, 144 k-points): 9 s (bands at 2 k-points) and 14 s (bands at 99 k-points) on 4 vCPUs (AMD EPYC).", "r²SCAN+rVV10 single point with band energies, 4 runs (6 atoms, 144 k-points): from 9 s (bands at 272 k-points) to 9 s (bands at 320 k-points) on 16 vCPUs (AMD EPYC), summing to 36 s.", "BoltzTraP2, band interpolation and Boltzmann transport (6 atoms, 4 bands, 585 irreducible k-points): 9 s on 4 vCPUs (AMD EPYC).", "Together these used 12 vCPU-minutes."]}}